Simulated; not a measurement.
{"formula": "NdSeS", "space_group": "P2_1/c", "property": "band gap", "method": {"name": "HSE06, without phonons or spin–orbit coupling", "program": "our DFT code", "known_error": "In our tests HSE06 closed several narrow gaps, of up to 0.3 eV, and an optical one of 0.75 eV. A zero can also be false where the real crystal has a lower symmetry."}, "notes": ["The calculation keeps the crystal's symmetry, so it could miss a gap that needs orbitals or charges to order, or atoms to pair.", "The remaining notes are on the crystal's structure and ground state.", "Nd is calculated as trivalent, with its 4f electrons held in the core, so their moment and levels are left out. Its PAW file is pslibrary's, regenerated with an added f projector that was set by agreement with VASP."], "values": {"band_gap_eV": 0.0}, "structure": {"cell": {"a": 8.293, "b": 4.106, "c": 8.265, "beta": 90.14}, "sites": [["Nd", "4e", 0.215, 0.2186, 0.3731], ["Se", "4e", 0.498, 0.6855, 0.3812], ["S", "4e", 0.1323, 0.7416, 0.1256]], "relaxed_in": "r²SCAN", "starting_structure": "a guess, made by putting other elements into another crystal's structure, and relaxing or resizing it with learned potentials"}, "ground_state": {"method": "r²SCAN", "program": "our DFT code", "energy_above_hull_meV_per_atom": 0, "band_gap_eV": 0.0, "magnetic_order_without_4f_moments": "none"}, "notes_on_the_results": {"notes": ["The bands touch, cross or nearly do, so any gap is under 0.05 eV.", "The band edges aren't followed once the gap has closed, so how far the bands overlap or have crossed is unknown."]}, "run_times": {"this_property": ["Our DFT code, HSE06 single point with band energies (12 atoms, 72 k-points, bands at 2 k-points): 3.6 min on 16 vCPUs (Intel Xeon)."]}}